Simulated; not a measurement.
{"formula": "V5Ga2Si", "space_group": "I4/mcm", "property": "magnetic moments under pressure", "method": {"name": "r²SCAN, from cells of slightly less and more volume with the shape and atoms relaxed, at 0 K", "program": "dft", "known_error": "In our tests of r²SCAN on three strongly magnetic metals, the net moment's fall with pressure was within 12% of the measured one in two of them, but three times too small in YFe₂, and in 29 crystals whose d ln m/d ln V was 1 or more, another meta-GGA found no magnetic order in half, and typically differed by a factor of two in the rest."}, "notes": ["The remaining notes are on the crystal's structure and ground state.", "r²SCAN's large moments on V made several metals' volumes over 5% too large in our tests."], "caution": "The crystal's structure or ground state is in some doubt; see the notes after the results.", "structure": {"cell": {"a": 6.371, "c": 10.885}, "sites": [["V", "4c", 0, 0, 0], ["V", "16l", 0.1641, 0.6641, 0.1609], ["Ga", "8h", 0.3651, 0.8651, 0], ["Si", "4a", 0, 0, 0.25]], "relaxed_in": "r²SCAN", "starting_structure": "a calculated one from the Alexandria database"}, "values": {"log_moment_slope_with_log_volume": 5.09, "hydrostatic_bulk_modulus_GPa": 143}, "ground_state": {"method": "r²SCAN", "program": "dft", "energy_above_hull_meV_per_atom": 67, "magnetic_order": "antiferromagnetic"}, "notes_on_the_results": {"notes": ["With 2% less and more volume (steps of 0.02 in ln V), and the shape and atoms relaxed, in the same magnetic order, the pressure changes by +3.01 and −2.72 GPa, which is a bulk modulus of 143 GPa. Each 1% of volume changes a by 0.34% and c by 0.32%.", "The integral of the spin density's size, which is 0.71 μB per atom, changes by −10.32% when squeezed and by +10.02% when stretched, so d ln m/d ln V is 5.09.", "The remaining notes are on the crystal's structure and ground state.", "Only some starts reach its moments, and DFT often gives such a metal moments that the real one lacks, so this one's may not be real."]}, "run_times": {"this_property": ["r²SCAN relaxation in a fixed cell, 5 runs (32 atoms, 192 k-points, spin-polarised): from 42 s (1 step) to 96 s (4 steps) on 16 vCPUs (Intel Xeon), summing to 5.0 min."]}}